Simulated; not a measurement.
{"formula": "La2Pt4AgGa3", "space_group": "P-4m2", "property": "plasma frequency and Fermi velocity", "method": {"name": "r²SCAN", "program": "The DFT code and BoltzTraP2 26.3.1", "known_error": "In our tests on 28 metals, its plasma frequencies missed the measured ones by 13% in the median and were mostly too high, most of all in the magnets Fe and FeSn, at 1.7 and 2.6 times the measured."}, "notes": ["BoltzTraP2 interpolated the bands from 270 irreducible k-points. The sums over the Fermi surface are at 300 K, without spin–orbit coupling. The plasma frequency is Drude's, unscreened. All electrons are taken to have one mean free path λ, which isn't calculated. Correlations that make electrons heavier are left out."], "structure": {"cell": {"a": 4.167, "c": 11.368}, "sites": [["La", "2g", 0, 0.5, 0.252], ["Pt", "1a", 0, 0, 0], ["Pt", "1b", 0.5, 0.5, 0], ["Pt", "2g", 0, 0.5, 0.6545], ["Ag", "1c", 0.5, 0.5, 0.5], ["Ga", "1d", 0, 0, 0.5], ["Ga", "2g", 0, 0.5, 0.8745]], "relaxed_in": "r²SCAN", "starting_structure": "a calculated one from the Alexandria database"}, "values": {"plasma_frequency_eV": 3.96, "rms_fermi_velocity_1e5_m_per_s": 5.65, "resistivity_times_mean_free_path_1e-16_ohm_m2": 18.5, "lowest_plasma_frequency_eV": 3.57, "highest_plasma_frequency_eV": 4.14, "resistivity_times_mean_free_path_along_best_axis_1e-16_ohm_m2": 16.3, "resistivity_times_mean_free_path_along_worst_axis_1e-16_ohm_m2": 24.9}, "ground_state": {"method": "r²SCAN", "program": "dft", "energy_above_hull_meV_per_atom": 33, "magnetic_order": "none"}, "notes_on_the_results": {"notes": ["The plasma frequency is 4.14 eV in the ab plane and 3.57 along c, with a root mean square of 3.96. On their own k-mesh, these sums have 0.37 states per eV and atom at the Fermi level.", "The resistivity times λ is 16.3 × 10⁻¹⁶ Ω m² in the ab plane and 24.9 along c, with a harmonic mean of 18.5."]}, "run_times": {"this_property": ["r²SCAN single point with band energies (10 atoms, 256 k-points, bands at 50 k-points): 45 s on 4 vCPUs (Intel Xeon).", "r²SCAN single point with band energies, 4 runs (10 atoms, 256 k-points): from 27 s (bands at 105 k-points) to 54 s (bands at 320 k-points) on 16 vCPUs (Intel Xeon), summing to 2.5 min.", "BoltzTraP2, band interpolation and Boltzmann transport, 3 runs (10 atoms): from 4 s (8 bands, 50 irreducible k-points) to 5 s (9 bands, 270 irreducible k-points) on 4 vCPUs (Intel Xeon), summing to 14 s.", "Together these used 44 vCPU-minutes."]}}